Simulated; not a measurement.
{"material": "amorphous SiO₂/largely crystalline HfO₂ with an oxide layer of 50% Cs and 50% Sc", "family": "dipole layers between amorphous silica and largely crystalline hafnia", "design": {"dopant": "Cs", "codopant": "Sc", "share": 50}, "added_cations_1e14_per_cm2": {"Cs": 3.63, "Sc": 3.63}, "method": "Learned potentials made this structure. NEP89 quenched the two films, and PET-MAD relaxed them, and then, with every mass set to 25 u, melted the middle of the stack at 5000 K, held it at 3200 K for 4.5 ps, cooled it to 1400 K in 9 ps and then to 100 K, and relaxed it. r²SCAN at 500 eV (PAW, Γ point, dipole correction) then relaxed it for up to 12 steps, towards 0.12 eV/Å. Atoms tagged 0 stayed where the potentials put them, and those tagged 2 moved as one body. The undoped stacks' and crystalline oxides' values were calculated beforehand in the DFT code, with the same PAW files. A threshold shift is the vacuum step of a blank, which is the same stack with a layer of HfO₂, less this stack's.", "check_against_measurements": "This method missed its check: for six elements, differences between mean shifts were 0.32 V off, where 0.25 was allowed and predicting no change gives 0.44. That supports a large change's direction, and not its size. The other quantities are unchecked. No measured shift was compared for Cs. Measured with Sc alone, in other stacks: −0.05 V for a whole film of its oxide, with fixed charge taken out (Adachi et al., ECS Transactions 11(4), 157, 2007).", "limits": "There is no silicon channel, gate metal or fixed charge, and the layer was put at the interface by hand. The potentials have no explicit long-range electrostatics. PET-MAD's energies favour large dipoles more than r²SCAN's do, so it probably exaggerates differences between layers. The slab's free faces can set its gap. The melt's height is fixed by an assumed volume for each oxide, which the added thickness mostly repeats.", "note": "This is one small glass. Its step scatters from glass to glass by 0.6 to 1.2 V, depending on the layer, so only the mean of many is a prediction. A state's shares are as the DFT code divides it among the atoms, and another division would give other shares.", "zero_of_the_shifts": "The blank only adds HfO₂ to HfO₂, which should shift nothing, yet its vacuum step lies 0.26 ± 0.05 V from that of the stack with no layer, for an unknown cause. So the zero of these shifts is unsure by about that much, and those from the blank were mostly more negative than the measured ones.", "threshold_shift_of_all_cells_V": {"mean": -1.004, "standard_error": 0.094, "cells": 127, "mean_from_the_stack_with_no_layer": -0.738}, "r2SCAN": {"vacuum_step_hafnia_less_silica_eV": -1.129, "slab_gap_eV": 3.595, "highest_filled_state_shares": {"Si": 0.06, "O": 0.93, "Hf": 0.0, "Sc": 0.0, "Cs": 0.01}, "lowest_empty_state_shares": {"Si": 0.0, "O": 0.43, "Hf": 0.54, "Sc": 0.02, "Cs": 0.0}, "threshold_shift_V": -0.411, "largest_force_left_eV_per_angstrom": 0.104, "dopants": {"Cs": {"effective_coordination_number": 6.34, "oxygen_bond_angstrom": 3.132, "share_of_its_oxygens_on_Si": 0.72, "share_of_its_oxygens_on_Hf": 0.32}, "Sc": {"effective_coordination_number": 4.84, "oxygen_bond_angstrom": 2.085, "share_of_its_oxygens_on_Si": 0.24, "share_of_its_oxygens_on_Hf": 0.76}}, "Si_O_Si_bridges": 44, "oxygens_on_one_Si": 8, "O_O_bonds": 0}, "structure_from_the_learned_potentials": {"cell_angstrom": [10.5, 10.5, 30.0], "elements": "Si O Si O O O O Si Si Si O Si Si O O O O O Si O O O Si Si O O Si O O Si Si O Si O O O O O Si O O Si O O O O O Si Si O O O O Si Si O O O O O O Si Si O O O O Si O Si O O O Hf Hf O Hf Hf O Hf Hf O O O O O O O O O Hf Hf Hf O O O O O O O Hf Hf Hf Hf O O O O Hf O O O Hf O O Hf O O O O O Hf O O O O O Hf O O O O Hf O Hf Hf Hf Hf O O O O O Hf Sc Sc O Cs O O Sc O Cs O Cs O O Sc Cs O", "tags": "1111100100001101100111010101011000010011100001010010110000011100101110112221112112112111112221111212111212121111121222121121221211121111121112211111111111111111", "positions_angstrom": [[6.397, 6.721, 9.772], [0.575, 0.01, 17.885], [1.93, 4.24, 10.766], [8.686, 1.516, 13.647], [7.019, 8.068, 10.57], [4.228, 0.771, 6.13], [3.615, 0.023, 8.485], [10.135, 5.941, 10.147], [8.544, 1.323, 6.246], [1.654, 8.799, 6.75], [7.317, 7.693, 6.227], [6.32, 3.353, 6.282], [7.815, 7.048, 11.61], [7.298, 3.028, 10.058], [10.498, 6.438, 8.671], [4.861, 6.836, 9.485], [9.37, 7.013, 11.13], [3.289, 8.769, 6.581], [4.272, 9.977, 7.1], [6.888, 5.784, 11.057], [0.66, 1.076, 12.483], [7.684, 7.221, 13.182], [1.027, 1.058, 5.961], [6.22, 2.054, 9.309], [3.034, 5.487, 8.147], [7.036, 0.582, 9.523], [7.544, 6.204, 6.87], [0.78, 5.347, 11.129], [8.376, 9.32, 8.11], [8.883, 3.121, 13.631], [8.665, 3.482, 10.677], [3.107, 3.1, 7.256], [0.102, 6.146, 7.092], [7.594, 2.522, 5.697], [7.888, 10.376, 5.83], [9.949, 2.48, 10.649], [9.104, 5.886, 6.563], [1.35, 9.315, 8.292], [0.2, 1.082, 10.897], [9.638, 0.015, 10.224], [9.111, 4.752, 9.833], [2.081, 4.222, 7.791], [1.308, 1.248, 7.567], [0.946, 4.78, 6.784], [2.177, 1.953, 5.183], [2.028, 3.206, 12.024], [8.712, 1.345, 7.89], [8.148, 0.503, 14.799], [7.343, 9.203, 6.83], [6.665, 4.953, 6.29], [5.35, 4.345, 19.218], [1.139, 9.95, 5.703], [6.691, 1.079, 15.237], [3.309, 6.315, 9.575], [8.544, 0.18, 9.014], [5.803, 9.532, 7.222], [6.145, 2.661, 7.761], [0.892, 7.412, 6.442], [7.179, 6.339, 8.449], [8.385, 3.783, 12.25], [1.539, 3.692, 9.271], [1.252, 2.447, 13.274], [2.012, 0.276, 8.678], [4.918, 3.121, 5.445], [3.338, 5.033, 10.682], [10.025, 1.533, 5.601], [1.625, 0.764, 10.163], [7.682, 8.109, 14.562], [4.895, 1.998, 10.131], [3.613, 2.255, 5.956], [2.44, 7.484, 10.132], [9.042, 5.362, 18.676], [1.977, 9.646, 22.968], [8.983, 7.975, 24.098], [0.244, 5.538, 22.49], [0.083, 6.096, 20.567], [8.981, 2.646, 21.877], [6.977, 0.07, 19.778], [8.992, 4.549, 22.995], [3.884, 5.526, 18.498], [5.64, 7.647, 20.288], [7.234, 6.73, 24.226], [3.74, 1.147, 21.733], [7.37, 1.13, 21.65], [5.481, 1.583, 23.672], [2.807, 7.393, 18.1], [2.33, 9.465, 19.603], [4.769, 2.376, 16.108], [0.208, 7.726, 18.523], [9.078, 0.367, 16.121], [3.724, 0.247, 23.505], [7.225, 0.247, 23.517], [5.48, 7.983, 24.092], [8.98, 0.322, 19.292], [3.733, 3.638, 21.459], [3.784, 9.467, 15.988], [3.413, 0.861, 17.704], [3.735, 9.169, 24.808], [8.192, 8.067, 18.195], [8.984, 1.579, 23.688], [0.491, 10.478, 19.951], [6.607, 3.268, 16.171], [3.741, 0.596, 19.714], [3.744, 5.542, 22.488], [6.27, 10.41, 17.9], [1.982, 1.583, 23.67], [7.268, 6.118, 20.451], [1.972, 7.076, 22.291], [7.348, 4.255, 19.146], [0.069, 8.723, 20.756], [5.008, 9.534, 20.091], [0.97, 8.61, 16.001], [2.042, 2.629, 21.906], [5.494, 4.555, 22.985], [6.736, 5.029, 17.041], [0.222, 0.245, 23.515], [5.474, 7.075, 22.286], [3.733, 6.728, 24.229], [5.517, 1.642, 19.968], [0.229, 9.165, 24.817], [3.244, 4.45, 16.94], [2.304, 9.176, 17.283], [7.223, 9.168, 24.817], [9.042, 2.959, 19.754], [1.993, 4.553, 22.987], [0.234, 6.724, 24.235], [7.2, 3.67, 21.324], [7.248, 5.539, 22.488], [0.324, 3.658, 21.35], [7.978, 3.739, 14.798], [7.613, 2.617, 17.684], [5.482, 9.648, 22.956], [5.102, 0.33, 16.439], [7.411, 8.752, 20.561], [0.134, 4.275, 19.273], [9.044, 7.459, 19.967], [5.459, 2.629, 21.844], [1.979, 7.978, 24.097], [8.051, 9.595, 14.009], [1.938, 1.617, 20.048], [0.056, 1.125, 21.672], [8.986, 7.072, 22.29], [8.977, 9.642, 22.971], [1.717, 7.347, 19.938], [9.509, 1.605, 17.76], [2.734, 2.653, 16.551], [2.148, 2.275, 14.588], [5.198, 3.544, 12.441], [5.44, 7.019, 18.396], [6.305, 8.073, 15.387], [6.948, 7.074, 17.039], [1.968, 5.202, 19.264], [1.19, 8.319, 12.682], [8.775, 7.577, 15.628], [0.587, 5.671, 15.896], [3.794, 6.517, 20.513], [10.48, 3.382, 13.741], [9.782, 8.869, 17.03], [4.686, 9.83, 11.152], [0.48, 3.04, 17.674]]}, "structure_after_r2SCAN": {"cell_angstrom": [10.5, 10.5, 30.0], "elements": "Si O Si O O O O Si Si Si O Si Si O O O O O Si O O O Si Si O O Si O O Si Si O Si O O O O O Si O O Si O O O O O Si Si O O O O Si Si O O O O O O Si Si O O O O Si O Si O O O Hf Hf O Hf Hf O Hf Hf O O O O O O O O O Hf Hf Hf O O O O O O O Hf Hf Hf Hf O O O O Hf O O O Hf O O Hf O O O O O Hf O O O O O Hf O O O O Hf O Hf Hf Hf Hf O O O O O Hf Sc Sc O Cs O O Sc O Cs O Cs O O Sc Cs O", "tags": "1111100100001101100111010101011000010011100001010010110000011100101110112221112112112111112221111212111212121111121222121121221211121111121112211111111111111111", "positions_angstrom": [[6.337, 6.734, 9.725], [0.394, 0.011, 17.646], [1.898, 4.235, 10.754], [8.537, 1.51, 13.419], [6.976, 8.066, 10.519], [4.228, 0.771, 6.13], [3.615, 0.023, 8.485], [10.101, 5.913, 10.123], [8.544, 1.323, 6.246], [1.654, 8.799, 6.75], [7.317, 7.693, 6.227], [6.32, 3.353, 6.282], [7.756, 7.012, 11.53], [7.263, 3.011, 10.076], [10.498, 6.438, 8.671], [4.811, 6.869, 9.423], [9.316, 6.977, 11.089], [3.289, 8.769, 6.581], [4.272, 9.977, 7.1], [6.813, 5.766, 10.981], [0.612, 1.027, 12.445], [7.584, 7.143, 13.092], [1.027, 1.058, 5.961], [6.204, 2.04, 9.302], [3.034, 5.487, 8.147], [7.032, 0.579, 9.516], [7.544, 6.204, 6.87], [0.726, 5.312, 11.126], [8.376, 9.32, 8.11], [8.827, 3.101, 13.533], [8.65, 3.484, 10.628], [3.107, 3.1, 7.256], [0.102, 6.146, 7.092], [7.594, 2.522, 5.697], [7.888, 10.376, 5.83], [9.914, 2.457, 10.614], [9.104, 5.886, 6.563], [1.35, 9.315, 8.292], [0.171, 1.065, 10.864], [9.626, -0.018, 10.217], [9.097, 4.723, 9.742], [2.081, 4.222, 7.791], [1.308, 1.248, 7.567], [0.946, 4.78, 6.784], [2.177, 1.953, 5.183], [1.977, 3.184, 11.996], [8.712, 1.345, 7.89], [7.944, 0.506, 14.557], [7.343, 9.203, 6.83], [6.665, 4.953, 6.29], [5.157, 4.329, 18.956], [1.139, 9.95, 5.703], [6.477, 1.085, 14.961], [3.276, 6.32, 9.572], [8.544, 0.18, 9.014], [5.803, 9.532, 7.222], [6.145, 2.661, 7.761], [0.892, 7.412, 6.442], [7.179, 6.339, 8.449], [8.416, 3.88, 12.187], [1.529, 3.689, 9.258], [1.198, 2.388, 13.217], [2.012, 0.276, 8.678], [4.918, 3.121, 5.445], [3.302, 5.039, 10.68], [10.025, 1.533, 5.601], [1.606, 0.778, 10.147], [7.504, 8.117, 14.391], [4.864, 1.985, 10.099], [3.613, 2.255, 5.956], [2.394, 7.471, 10.136], [8.854, 5.322, 18.415], [1.777, 9.6, 22.714], [8.783, 7.929, 23.844], [0.044, 5.492, 22.236], [-0.115, 6.06, 20.32], [8.783, 2.598, 21.626], [6.79, 0.03, 19.526], [8.792, 4.503, 22.742], [3.692, 5.528, 18.242], [5.448, 7.617, 20.053], [7.034, 6.684, 23.972], [3.542, 1.115, 21.489], [7.17, 1.088, 21.395], [5.281, 1.537, 23.419], [2.631, 7.4, 17.84], [2.129, 9.432, 19.373], [4.605, 2.376, 15.987], [0.015, 7.716, 18.297], [8.858, 0.371, 15.888], [3.524, 0.201, 23.251], [7.025, 0.201, 23.263], [5.28, 7.937, 23.838], [8.79, 0.286, 19.033], [3.532, 3.6, 21.201], [3.584, 9.481, 15.69], [3.235, 0.79, 17.483], [3.535, 9.123, 24.554], [7.999, 8.083, 18.002], [8.784, 1.533, 23.434], [0.293, 10.449, 19.711], [6.436, 3.258, 15.982], [3.546, 0.543, 19.486], [3.544, 5.496, 22.234], [6.076, 10.376, 17.644], [1.782, 1.537, 23.416], [7.078, 6.082, 20.208], [1.772, 7.03, 22.038], [7.154, 4.227, 18.915], [-0.134, 8.704, 20.532], [4.814, 9.494, 19.85], [0.784, 8.626, 15.773], [1.843, 2.587, 21.662], [5.294, 4.509, 22.731], [6.564, 5.022, 16.82], [0.022, 0.199, 23.262], [5.274, 7.029, 22.032], [3.533, 6.682, 23.975], [5.317, 1.603, 19.716], [0.029, 9.119, 24.563], [3.059, 4.467, 16.685], [2.132, 9.192, 17.024], [7.023, 9.122, 24.563], [8.866, 2.919, 19.504], [1.793, 4.507, 22.733], [0.034, 6.678, 23.981], [7.003, 3.627, 21.073], [7.048, 5.493, 22.234], [0.129, 3.621, 21.105], [7.93, 3.683, 14.718], [7.406, 2.579, 17.488], [5.282, 9.602, 22.702], [4.914, 0.326, 16.191], [7.208, 8.728, 20.345], [-0.058, 4.258, 19.032], [8.852, 7.445, 19.757], [5.259, 2.584, 21.591], [1.779, 7.932, 23.843], [7.82, 9.591, 13.778], [1.745, 1.59, 19.8], [-0.144, 1.087, 21.422], [8.786, 7.026, 22.036], [8.777, 9.596, 22.717], [1.522, 7.327, 19.678], [9.33, 1.599, 17.528], [2.561, 2.634, 16.433], [2.106, 2.152, 14.499], [5.161, 3.545, 12.399], [5.256, 7.005, 18.162], [6.109, 8.036, 15.175], [6.777, 7.069, 16.838], [1.763, 5.203, 18.988], [1.188, 8.372, 12.672], [8.594, 7.633, 15.47], [0.407, 5.693, 15.676], [3.601, 6.484, 20.264], [10.428, 3.298, 13.718], [9.592, 8.89, 16.84], [4.686, 9.87, 11.239], [0.327, 3.013, 17.449]]}, "run_times": ["melt and quench of 2 cells with the learned potential PET-MAD, 64 runs (160 atoms): 2,066 to 4,854 s each on 4 vCPUs (AMD EPYC, Intel Xeon).", "r²SCAN relaxation, 127 runs (160 atoms): 124 to 1,353 s each on 16 vCPUs (AMD EPYC, Intel Xeon).", "HSE06 single point, 4 runs (160 atoms): 469 to 1,361 s each on 16 vCPUs (AMD EPYC, Intel Xeon)."]}